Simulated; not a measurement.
{"formula": "ThNI", "space_group": "P4/nmm", "property": "point defect", "of": {"defect": "Th vacancy"}, "method": {"name": "HSE06 supercell at one k-point, with the atoms held where r²SCAN+rVV10 left them after a search in PBEsol, and corrected for its size", "program": "VASP 6.6.1, with our DFT code for the band gap and the permittivities, and pydefect 0.10.1 for the correction", "known_error": "This sort of defect wasn't checked systematically, but donors' levels deeper than 0.1 eV were 0.3 eV from measured ones on average, and anion vacancies' 0.5 eV."}, "notes": ["Charges from +2 to −4 were calculated, in a supercell of 48 atoms whose images lie 11.6 Å apart. There, at one mean-value k-point, away from Γ, VASP relaxed 43 defect structures with PBEsol, and then, with r²SCAN+rVV10, the best at each charge that the defect held. A relaxation stops, often at its first step in the second functional, once it is predicted to gain under 4 meV more in the first or 8 meV in the second, and that gain is counted. One that runs out of steps may have up to 50 meV left. The size correction (after Kumagai and Oba) uses a static permittivity of 7 to 22 by axis.", "Only the nearest neighbours are listed, so longer bonds may be left out.", "The remaining notes are on the crystal's structure and ground state.", "The gap in r²SCAN+rVV10 is typically 20 to 30% too narrow, by our tests.", "With spin–orbit coupling a gap in r²SCAN+rVV10 is usually too narrow, so it needn't be nearer the real one than the gap without."], "caution": "Some of these results are doubtful; see the notes after them.", "structure": {"origin_choice": 2, "cell": {"a": 4.108, "c": 9.268}, "sites": [["Th", "2c", 0.25, 0.25, 0.1227], ["N", "2a", 0.75, 0.25, 0], ["I", "2c", 0.25, 0.25, 0.6643]], "relaxed_in": "r²SCAN+rVV10", "starting_structure": "a calculated one from the Materials Project"}, "values": {"host_band_gap_eV": 3.71, "stable_charges": [2, 1, -4], "transition_levels": [{"charges": "+2/+1", "above_valence_band_eV": 1.48, "below_conduction_band_eV": 2.24}, {"charges": "+1/-4", "above_valence_band_eV": 1.75, "below_conduction_band_eV": 1.97}]}, "ground_state": {"method": "r²SCAN+rVV10", "program": "our DFT code", "energy_above_hull_meV_per_atom": 0, "magnetic_order": "none"}, "notes_on_the_results": {"notes": ["VASP then ran HSE06 on eight of the defect's structures and on the perfect cell, with the atoms held. Those are the states that were stable in r²SCAN or might become so, and the hybrid hasn't tested any other charge. The valence-band top is the perfect cell's highest level, moved by r²SCAN's step from its k-point to the true top, and the gap of 3.7 eV is HSE06's by our DFT code. These values leave out spin–orbit coupling, which narrows the ground state's gap by 0.24 eV.", "As the Fermi level rises through the gap, the defect's charge goes from +2 to +1, then −4. (+2/+1) lies 1.48 eV above the valence-band top and 2.24 eV below the conduction-band bottom. (+1/−4) lies 1.75 eV above the valence-band top and 1.97 eV below the conduction-band bottom. It takes more than one electron at once (negative U), and there the charge 0 lies 0.28 eV higher, −1 lies 0.72 eV higher, −2 lies 1.05 eV higher and −3 lies 0.44 eV higher.", "Counting from the valence-band top, the study from r²SCAN+rVV10's energies, in the same gap, has (+2/+1) at 1.32 eV; (+1/−4) at 1.66 eV.", "At a charge of −4, its 4 nearest N (at first 2.35 Å away) move about 0.25 Å outwards. At a charge of +1, with one unpaired electron and 90% of the atoms' spin on two N and one Th, one N atom nearby moves 1.0 Å towards the site, and then has 1 N at 1.18 Å, while one other N atom moves 0.8 Å towards the site. At a charge of +2, one N atom nearby moves 3.0 Å, into the empty site, and then has 1 N at 1.12 Å.", "At a charge of 0, HSE06 leaves a force of 1.8 eV/Å, net of any in the perfect cell, on an atom of a localised state that misses being stable by 0.28 eV, so that state might gain up to some tenths of an eV by relaxing.", "At a charge of −2 or above, the vacancy's holes can bond the anions around it in many ways. So further starting structures brought those anions together, or moved one towards the empty site. The most promising new structures, if any, were also relaxed in r²SCAN+rVV10, and count where it finds them clearly lower. A still lower one isn't ruled out. Much of the conduction-band bottom lies on Th, whose 5f levels r²SCAN+rVV10 misplaces, so the defect's levels are less sure than usual.", "HSE06 often makes so wide a gap too narrow, by a few tenths of an eV or, in the widest, by over 2 eV, so levels may lie further from one edge or both than is given, and one just inside the true gap may be missed."]}, "run_times": {"this_property": ["Our DFT code, r²SCAN single point, 2 runs (6 atoms): 8 s (64 k-points) and 11 s (256 k-points) on 4 vCPUs (AMD EPYC).", "Our DFT code, r²SCAN single point with band energies, 3 runs (6 atoms): from 8 s (64 k-points, bands at 10 k-points) to 11 s (128 k-points, bands at 4 k-points) on 4 vCPUs (AMD EPYC), summing to 30 s.", "Our DFT code, HSE06 single point with band energies (6 atoms, 36 k-points, bands at 2 k-points): 29 s on 16 vCPUs (AMD EPYC).", "Our DFT code, r²SCAN DFPT Γ-point phonons, permittivity and Born charges with their ground state (6 atoms, 64 k-points, further k-points of its own for the field's response): 60 s on 4 vCPUs (AMD EPYC).", "pydefect, finite-size charge corrections, 55 runs: 2 to 4 s each on 4 vCPUs, summing to 2.3 min.", "Its runs, timed or not, include those on the perfect crystal, and the semilocal search for the defect's structures."]}}